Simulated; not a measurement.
{"formula": "FrMnAtO6", "space_group": "P312", "property": "magnetic ground state among collinear orders", "method": {"name": "r²SCAN+U (U = 1.7 eV on Mn)", "program": "dft", "known_error": "On oxides and halides with a U in our tests, it told rightly whether a magnet has a net moment or is an antiferromagnet in 158 of 184, missed measured ordered moments by 0.3 μB on average, and gave an order to 10 of 11 that really have none."}, "notes": ["The moments are spins alone, and a site's is that within a sphere whose radius is about 0.4 of its atom's shortest bond.", "The values with spin–orbit coupling rest on a further run, with no atom moved and the spins started along c. All the others leave it out.", "Nearly all the compounds of At and Fr from which the hull is built are copies of like elements' compounds, so a missing competing phase is likelier than usual.", "Spin–orbit coupling, left out unless a result names it, is strong in At. In our r²SCAN tests it raised four astatides' formation energies by 0.2 eV per At atom, lowered KAtF₄'s by as much, and narrowed the astatides' gaps by up to 0.9 eV.", "In our tests on oxides, the gap in r²SCAN with a U missed measured ones by 0.5 eV on average, and was about as often too wide as too narrow.", "The nearest spins form triangles, whose three spins can't all be opposed. So a non-collinear order, which this search leaves out, may be lower."], "caution": "Some of these results are doubtful; see the notes after them.", "values": {"magnetic_order": "antiferromagnetic", "kind_of_order_is_decided_in_this_method": true, "net_moment_μB_per_formula_unit": 0.0, "site_moments_μB": {"Mn": [2.58, -2.58]}, "with_spin_orbit": {"sizes_of_spin_moments_μB": {"Mn": 2.58}}, "without_it_on_the_same_k_points": {"sizes_of_spin_moments_μB": {"Mn": 2.58}}, "list_of_orders": [{"order": "the ground state's order (spins opposed in 2/3 of the Mn–Mn pairs at 5.20 Å and none at 7.02 Å)", "energy_meV_per_magnetic_atom": -5.4}, {"order": "spins opposed in 2/3 of the Mn–Mn pairs at 5.20 Å and all at 7.02 Å", "energy_meV_per_magnetic_atom": -5.4}, {"order": "parallel spins", "energy_meV_per_magnetic_atom": 0}, {"order": "spins opposed in none of the Mn–Mn pairs at 5.20 Å and all at 7.02 Å", "energy_meV_per_magnetic_atom": 0.0}]}, "structure": {"cell": {"a": 5.198, "c": 7.025}, "sites": [["Fr", "1a", 0, 0, 0], ["Mn", "1d", "1/3", "2/3", 0.5], ["At", "1f", "2/3", "1/3", 0.5], ["O", "6l", 0.3756, -0.0146, 0.6572]], "relaxed_in": "r²SCAN+U (U = 1.7 eV on Mn)", "starting_structure": "a guess, made by putting other elements into another crystal's structure, with its cell estimated from like compounds, by learned potentials and a fit to DFT's volumes"}, "ground_state": {"method": "r²SCAN+U", "program": "dft", "energy_above_hull_meV_per_atom": 102}, "notes_on_the_results": {"notes": ["By their coarse meshes of k-points, the list's energies can be several meV off.", "Spins are opposed in 2/3 of the Mn–Mn pairs at 5.20 Å and in none at 7.02 Å. The spins form alternating (100) layers, 4.5 Å apart.", "This is the lowest state found from five collinear starts. The list's distances and energies, per Mn, are from rougher runs with fewer k-points, on the structure relaxed from parallel spins. With the full k-points, and relaxed only where that promised a gain, this state lies 5.4 meV per Mn below parallel spins. Relaxing this order promised next to no gain, so its structure is the one to which the parallel start relaxed. The list leaves out the state without moments, which lies at +2747."]}}